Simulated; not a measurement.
{"property": "core-level binding energies and their shifts (XPS)", "surface": "4H-SiC(000-1), with one H on each top C atom", "species": "O2 (oxygen), after a reaction on the surface. It has become HO2 (with H from the slab, bonded to the surface's C). Within the slab 1 C–H bond opened.", "structure_from": "r²SCAN+rVV10 in our DFT code relaxed it, after a search with a learned potential. That search was for the whole adsorbate and met this product on the way, so other products may lie lower, and the barrier to it wasn't calculated. In that functional it lies at -0.27 eV from the clean slab and the free adsorbate.", "series": ["Core levels of the products of the adsorption of oxidants on 4H-SiC(000-1), with one H on each top C atom, changing the oxidant", "Core levels of the products of the adsorption of O2 on the H-ended close-packed faces of group IV, changing the crystal"], "slab": "The slab was cut from the bulk crystal, with 4 bilayers and an H-capped back. The lowest bilayer and its H are held. Here its cell has 48 Si, 48 C, 24 H and 2 O in all, on 0.98 nm², which makes 1.02 of the added species per nm². It ends on a hexagonally stacked bilayer, which is one of this polytype's two sorts of terrace.", "definition": "A binding energy is the energy that takes one electron out of that atom's core shell, with the other electrons relaxed and the nuclei held, as in the main line of an X-ray photoelectron spectrum (XPS). It counts from the clean face's vacuum level, with the substrate's own lines held where they are on the clean face, as spectra are aligned in practice. A measured spectrum counts from the sample's Fermi level, and so lies several eV lower, so it's the distances between the lines here, the substrate's included, that compare with one. A shift is this line less the other, so that a positive one is a higher binding energy. Its initial-state part is the change in the depth of the shell's Kohn–Sham level without a hole, and its final-state part is the rest, which is negative where the hole is better screened. Satellites, multiplets and vibrations are left out.", "method": "Plane-wave PAW DFT in VASP 6.6.1, in r²SCAN, HSE06 and PBEsol, all on that one structure, with a cutoff of 450 eV, real-space projectors, Gaussian smearing of 0.05 eV, the Γ point, and the Coulomb kernel cut off across the vacuum. The PAW files are Si_GW, C, H and O. Each energy is the difference of two self-consistent total energies, with and without the hole (ΔSCF). The hole is spherical and has no spin, and the rest of the core is frozen. The runs have no spin. The electron leaves the slab. Our own classical correction turns the thin slab, with a hole in every cell, into a thick solid with one hole. It treats the hole as a charge in a layered dielectric (after Komsa and Pasquarello, Phys. Rev. Lett. 110, 095505, 2013), whose permittivity is the slab's own answer to a field in r²SCAN. With a hole the bands' fillings are held, with few or no empty bands, so VASP's warnings of too few bands and of their order are expected. The energy is minimised until a step gains under 3 meV, or for at most 16 steps (twice, if those still gain over 30), in PBEsol from the ground state's orbitals, and then in each other functional from the last one's. That aims at the state which grows out of the ground state, though where the hole pulls an empty level down, electrons can drift into it. Charges are Bader's, from critic2, and count the hole's own. They're only a rough guide to a shift, since a hole makes its atom's basin swell, and the border between two atoms of one element moves easily. So a species' gain of Bader electrons overstates what the hole draws from the slab, most of all where its atom is bonded to the surface. A bond here is a distance within about 0.4 Å of the sum of two covalent radii.", "scale": "The calculation gives only differences, so each functional is made to match one measured line of each element, which no shift depends on: O 1s at 539.9 eV in H2O gas (as given by Ozaki et al., 2016); C 1s at 290.84 eV in CH4 gas (as given by Wang and Chong, 2025); Si 2p3/2 at 107.1 eV in SiH4 gas (our estimate from the 107.3 eV that Ozaki et al., 2016 give for Si 2p, which we take for the doublet's centre).", "known_errors": "Our lab check was on bare and ended faces of Si, Ge, diamond and SiC, small organic molecules on Si and Ge, and bare III–V faces. r²SCAN missed 31 measured shifts between two lines of one element in one sample by 0.12 eV on average, or 25% of their mean size (HSE06 by 0.12 eV and PBEsol by 0.14 eV), and by 0.6 at most, and had the right sign in 24 of the 25 of 0.2 eV or more. It missed 6 distances between lines of unlike elements by 0.17 eV on average, or 0.06% (HSE06 by 0.16 eV and PBEsol by 0.24 eV), and by 0.3 at most. In a change of those from one species or surface to another it missed by 0.23 eV, or 25% of the changes' mean size. That met our own marks. On the molecules by which we chose the PAW files, r²SCAN's shifts differed on average from those of all-electron PySCF, whose whole core relaxes, by 0.03 eV for O (2%; 8 molecules; 0.05 eV in the final-state part alone), 0.05 eV for C (1%; 10 molecules; 0.03 eV in the final-state part alone) and 0.18 eV for Si (7%; 6 molecules; 0.11 eV in the final-state part alone). In tests on a few insulators and semiconductors, a line moved by 0.03 eV on average and 0.16 at most with the holes twice as far apart, at the same coverage (21 holes, in PBEsol); by 0.03 eV on average and 0.10 at most with a thicker slab (9 holes, in PBEsol); by 0.01 eV on average and 0.08 at most with a finer k-mesh (15 holes, in PBEsol); by 0.03 eV on average and 0.13 at most with a cutoff of 600 eV and exact projectors (9 holes, in r²SCAN). Between our thin slabs of one compound, the distance of the substrate's own lines from each other varies by up to about 0.4 eV (0.7 in SrTiO₃). No shift of a surface species from a free molecule was checked against measurements, and such a one also has the error of the face's vacuum level. The lines are for this coverage, and include the field of the species in the other cells. In three PBEsol tests outside metals, a quarter of the coverage moved a line by 0.14 to 0.37 eV, or 14 to 27% of the species' change to the vacuum level. A line also depends on its structure: bonds 0.02 Å shorter moved one molecule's Hf 4f by 0.22 eV.", "substrate": {"about": "Its own lines are of a hole on one atom near the clean slab's middle, which is only 4 Å under its outermost atoms, moved by their initial-state shifts to the mean of that element's atoms there.", "binding_energy_eV": {"Si 2p3/2": {"r²SCAN": 103.43, "HSE06": 103.45, "PBEsol": 103.44}, "C 1s": {"r²SCAN": 285.88, "HSE06": 285.97, "PBEsol": 286.14}}, "electronic_permittivity_in_the_slab's_middle_in_r²SCAN": 6.7, "change_of_the_vacuum_level_from_the_clean_face's_in_r²SCAN_eV": 0.14}, "lines": [{"line": "O 1s", "atom": "O1", "which_is": "O in HO2, bonded to O, and to C of the surface", "atoms_like_it_with_itself": 1, "bond_lengths_ang": {"O": [1.51], "surface C": [1.43]}, "height_over_the_clean_face's_outermost_heavy_atom_ang": 1.4, "doubt": "Its energy was slow to settle, probably as electrons drifted into a level that the hole pulls down. So every functional's value may include some or all of that transfer, and a measured line may be split, or lie higher. ", "binding_energy_eV": {"r²SCAN": 536.5, "HSE06": 536.82, "PBEsol": 536.62}, "shifts": [{"from": "free H2O's O bonded to 2 H", "eV": {"r²SCAN": -3.4, "HSE06": -3.08, "PBEsol": -3.28}, "initial-state_part_in_r²SCAN_eV": 1.0, "final-state_part_in_r²SCAN_eV": -4.4}], "in_r²SCAN": {"bader_charge_without_and_with_the_hole_e": [-0.6, -0.37], "species'_gain_of_bader_electrons_with_the_hole": 0.61, "correction_for_the_hole's_images_already_included_eV": 3.09}}, {"line": "O 1s", "atom": "O2", "which_is": "O in HO2, bonded to H and O", "atoms_like_it_with_itself": 1, "bond_lengths_ang": {"H": [0.97], "O": [1.51]}, "height_over_the_clean_face's_outermost_heavy_atom_ang": 2.2, "doubt": "Its energy was slow to settle, probably as electrons drifted into a level that the hole pulls down. So every functional's value may include some or all of that transfer, and a measured line may be split, or lie higher. ", "binding_energy_eV": {"r²SCAN": 536.02, "HSE06": 536.27, "PBEsol": 536.03}, "shifts": [{"from": "free H2O's O bonded to 2 H", "eV": {"r²SCAN": -3.88, "HSE06": -3.63, "PBEsol": -3.87}, "initial-state_part_in_r²SCAN_eV": 0.62, "final-state_part_in_r²SCAN_eV": -4.5}], "in_r²SCAN": {"bader_charge_without_and_with_the_hole_e": [-0.7, -0.52], "species'_gain_of_bader_electrons_with_the_hole": 0.58, "correction_for_the_hole's_images_already_included_eV": 3.23}}, {"line": "C 1s", "atom": "C3", "which_is": "surface C bonded to 3 Si, and to O of the species", "atoms_like_it_with_itself": 1, "bond_lengths_ang": {"Si": [1.9, 1.9, 1.91], "species O": [1.43]}, "height_over_the_clean_face's_outermost_heavy_atom_ang": 0.0, "binding_energy_eV": {"r²SCAN": 287.73, "HSE06": 287.83, "PBEsol": 287.93}, "shifts": [{"from": "the substrate's own line", "eV": {"r²SCAN": 1.84, "HSE06": 1.86, "PBEsol": 1.79}, "initial-state_part_in_r²SCAN_eV": 1.57, "final-state_part_in_r²SCAN_eV": 0.27}], "in_r²SCAN": {"bader_charge_without_and_with_the_hole_e": [-1.46, -1.42], "correction_for_the_hole's_images_already_included_eV": 3.06}}], "agreement_of_the_functionals": {"shifts_whose_sign_they_agree_on": 3, "shifts_whose_sign_they_disagree_on": 0, "their_mean_span": "0.22 eV, or 7% of the shifts' mean size"}, "clean_face's_top_atoms'_binding_energies_in_r²SCAN_eV": ["C bonded to H and 3 Si, 0.0 Å deep: 286.50"], "structure": {"about": "In Å, with z along the outward normal. The atoms with lines are numbered, and the rest of the species and the slab's nearest atoms follow.", "cell_ang": [[10.652, 0.0, 0.0], [-5.326, 9.225, 0.0], [0.0, 0.0, 23.0]], "atoms": ["O1 0.00 0.00 0.00", "O2 -1.28 -0.01 0.80", "C3 -0.28 -0.02 -1.41", "H -1.00 -0.63 1.48", "Si -1.18 -1.58 -2.02", "Si -1.18 1.53 -2.03", "Si 1.52 -0.03 -2.05", "H -2.94 1.50 -0.34", "H -2.95 -1.55 -0.34", "H 2.37 1.49 -0.34", "H 2.37 -1.55 -0.34", "C 2.38 -1.56 -1.44", "C 2.38 1.51 -1.44", "H -0.28 3.04 -0.33", "C 1.49 -0.03 -3.93", "C -1.17 -1.56 -3.92", "C -1.17 1.51 -3.92", "C -0.28 3.05 -1.43", "C -2.95 1.51 -1.44", "C -0.28 -3.11 -1.42", "C -2.95 -1.57 -1.44", "H -0.28 -3.11 -0.32", "Si -0.29 -0.03 -4.55"]}, "run_times": ["the ground state of a slab in VASP, in PBEsol and then r²SCAN and then HSE06, with its answer to a field (122 atoms): 620 s on 16 vCPUs (Intel Xeon).", "a core hole of a slab in VASP, in PBEsol and then r²SCAN and then HSE06, 3 runs (122 atoms): 494 to 712 s each on 16 vCPUs (AMD EPYC, Intel Xeon)."]}